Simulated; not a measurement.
{"formula": "C4H7CdN3O6S", "space_group": "P-1", "property": "Bader charges", "method": {"name": "r²SCAN+rVV10, with Bader's analysis of the density", "program": "our DFT code", "known_error": "In our tests on over 100 crystals, our DFT code's and VASP's mean charges of an element differed by 0.01 e in the median, and by about 0.3 e at most, in perchlorates, where our DFT code's match a calculation with all the electrons."}, "notes": ["Sites are numbered by element in the order of the structure's list, and are given only where an element's atoms differ by 0.05 e or more.", "A Bader charge is not an oxidation state: in a salt it's usually smaller, and in an alloy it also counts how the atoms share the space.", "Our own script averages the atoms' charges, and gives any maximum of the density on a bond between two like atoms of a non-metal or metalloid to those atoms.", "The remaining notes are on the crystal's structure and ground state.", "The gap in r²SCAN+rVV10 is typically 20 to 30% too narrow, by our tests."], "values": {"mean_charges_e": {"Cd": 1.35, "C": 1.35, "O": -1.25, "N": -1.0, "H": 0.55, "S": -0.07}, "charges_of_unlike_sites_e": {"C1": 1.75, "C2": 1.13, "C3": 0.78, "C4": 1.73, "N1": -0.76, "N2": -1.36, "N3": -0.89, "H1": 0.16, "H2": 0.63, "H3": 0.62, "H4": 0.63, "H5": 0.56, "H6": 0.59, "H7": 0.64}, "mean_basin_volumes_Å3": {"Cd": 14.7, "C": 6.1, "O": 16.2, "N": 13.7, "H": 2.5, "S": 29.4}}, "structure": {"cell": {"a": 6.135, "b": 8.382, "c": 9.814, "alpha": 66.99, "beta": 83.76, "gamma": 77.98}, "sites": [["Cd", "2i", 0.054, 0.2307, 0.3614], ["C", "2i", 0.0616, 0.5604, 0.4322], ["C", "2i", 0.2516, 0.1056, 0.813], ["C", "2i", 0.3993, 0.0261, 0.1697], ["C", "2i", 0.4347, 0.9252, 0.5473], ["O", "2i", 0.0999, 0.6986, 0.4399], ["O", "2i", 0.1141, 0.5145, 0.3248], ["O", "2i", 0.2253, 0.9607, 0.5387], ["O", "2i", 0.255, 0.575, 0.7784], ["O", "2i", 0.3164, 0.6283, 0.0429], ["O", "2i", 0.4527, 0.2183, 0.3748], ["N", "2i", 0.3626, 0.2295, 0.7313], ["N", "2i", 0.3891, 0.9486, 0.8751], ["N", "2i", 0.4205, 0.8548, 0.2562], ["H", "2i", 0.0731, 0.1241, 0.8289], ["H", "2i", 0.2346, 0.5888, 0.1372], ["H", "2i", 0.2835, 0.4612, 0.7686], ["H", "2i", 0.2891, 0.5643, 0.9842], ["H", "2i", 0.2939, 0.7908, 0.3198], ["H", "2i", 0.3462, 0.8255, 0.9436], ["H", "2i", 0.383, 0.6322, 0.7287], ["S", "2i", 0.1587, 0.176, 0.1206]], "relaxed_in": "r²SCAN+rVV10", "starting_structure": "a measured one from the Crystallography Open Database"}, "ground_state": {"method": "r²SCAN+rVV10", "program": "our DFT code", "energy_above_hull_meV_per_atom": 136, "magnetic_order": "none"}, "notes_on_the_results": {"notes": ["The remaining notes are on the crystal's structure and ground state.", "Its volume ends 5% smaller than in the measured structure from which it began. The calculation leaves out thermal and zero-point expansion."]}, "run_times": {"this_property": ["Our DFT code, r²SCAN+rVV10 single point with Bader charges (44 atoms, 96 k-points): 31 s on 16 vCPUs (AMD EPYC)."]}}